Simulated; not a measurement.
{"formula": "C16H16Cl2N4O6", "space_group": "P-1", "property": "orbital make-up of the electronic states", "method": {"name": "r²SCAN+rVV10, with Löwdin's projections of the states", "program": "our DFT code", "known_error": "In our tests on 61 crystals, our DFT code and VASP agreed within 0.05 eV on a centre and 1 point on a share nine times in ten, but another choice of orbitals often changes a share by 10 to 60% of itself, and typically moves a centre by 0.1 eV, or by 0.3 for an early metal's d and 0.7 for a metal's p."}, "notes": ["Our DFT code projects the states on free atoms' orbitals, made orthogonal by Löwdin's method, and our own script averages over energy, so counts and shares are approximate.", "A shell's centre is the mean energy of the middle 80% of its filled states, over all its element's atoms, and its marks are the means around their 10% and 90% points. Its count includes its share of the bonds, so a formally empty shell has one too.", "Energies are from the valence-band top, and states are counted down to −12 eV. A shell may have gaps between its marks, so its centre is a mean and needn't be a level. Weight in a distant band can pull a mark far out, and the centre too.", "The shares of the highest filled and the lowest empty state are means over any states that are degenerate with them. Those within 0.3 eV can differ, since a flatter band nearby can outweigh that state.", "The rest of the states lies in shells that aren't named, such as most elements' outer s, or in no orbital, as between the atoms.", "The remaining notes are on the crystal's structure and ground state.", "In a crystal of molecules, the gap in r²SCAN+rVV10 was typically 35 to 45% narrower than by G₀W₀ in our tests."], "caution": "Some of these results are doubtful; see the notes after them.", "values": {"filled_shells": {"C 2p": {"electrons_per_atom": 2.5, "centre_eV": -5.08, "lower_mark_eV": -9.7, "upper_mark_eV": -1.3}, "H 1s": {"electrons_per_atom": 0.5, "centre_eV": -6.18, "lower_mark_eV": -10.1, "upper_mark_eV": -3.4}, "O 2p": {"electrons_per_atom": 4.8, "centre_eV": -3.66, "lower_mark_eV": -7.7, "upper_mark_eV": -0.9}, "N 2p": {"electrons_per_atom": 3.4, "centre_eV": -5.0, "lower_mark_eV": -10.1, "upper_mark_eV": -1.0}, "Cl 3p": {"electrons_per_atom": 5.7, "centre_eV": -0.59, "lower_mark_eV": -1.4, "upper_mark_eV": -0.3}}, "shares_within_0.3_eV_of_the_valence_band_top_percent": {"Cl 3p": 35, "C 2p": 24, "O 2p": 18, "N 2p": 16, "the rest": 6}, "shares_within_0.3_eV_of_the_conduction_band_bottom_percent": {"C 2p": 75, "O 2p": 11, "N 2p": 10, "Cl 3p": 1, "the rest": 3}, "shares_of_the_highest_filled_state_percent": {"C 2p": 33, "Cl 3p": 27, "O 2p": 19, "N 2p": 16, "the rest": 5}, "shares_of_the_lowest_empty_state_percent": {"C 2p": 73, "O 2p": 13, "N 2p": 9, "Cl 3p": 1, "H 1s": 1, "the rest": 4}}, "structure": {"cell": {"a": 6.676, "b": 8.557, "c": 8.869, "alpha": 64.2, "beta": 84.25, "gamma": 89.13}, "sites": [["C", "2i", 0.0906, 0.0908, 0.3438], ["C", "2i", 0.1797, 0.1957, 0.1689], ["C", "2i", 0.1787, 0.9443, 0.4628], ["C", "2i", 0.1972, 0.3748, 0.0985], ["C", "2i", 0.2836, 0.4649, 0.933], ["C", "2i", 0.3212, 0.196, 0.9146], ["C", "2i", 0.3485, 0.3743, 0.8411], ["C", "2i", 0.3876, 0.8911, 0.4289], ["H", "2i", 0.1095, 0.3244, 0.5917], ["H", "2i", 0.1457, 0.4422, 0.1732], ["H", "2i", 0.1918, 0.4786, 0.4197], ["H", "2i", 0.215, -0.0214, 0.1252], ["H", "2i", 0.2978, 0.6056, 0.8752], ["H", "2i", 0.3598, 0.1161, 0.8494], ["H", "2i", 0.4139, 0.4401, 0.7122], ["H", "2i", 0.4269, 0.2931, 0.4917], ["O", "2i", 0.2113, 0.3566, 0.4947], ["O", "2i", 0.4265, 0.7321, 0.532], ["O", "2i", 0.4922, 0.007, 0.6823], ["N", "2i", 0.086, 0.8555, 0.6164], ["N", "2i", 0.2393, 0.1133, 0.0737], ["Cl", "2i", 0.1411, 0.7274, 0.2179]], "relaxed_in": "r²SCAN+rVV10", "starting_structure": "a measured one from the Crystallography Open Database"}, "ground_state": {"method": "r²SCAN+rVV10", "program": "our DFT code", "energy_above_hull_meV_per_atom": 218, "magnetic_order": "none"}, "notes_on_the_results": {"notes": ["What a shell has below the lowest energy that is counted, as in the 2s bands of N, O and F, is left out, so its count can be short. That limit may run through a band here, so the marks and centres of H 1s and N 2p may depend on it.", "The remaining notes are on the crystal's structure and ground state.", "Its volume ends 5% smaller than in the measured structure from which it began. The calculation leaves out thermal and zero-point expansion."]}, "run_times": {"this_property": ["Our DFT code, r²SCAN+rVV10 single point with density of states (44 atoms, 4×4×4 k-mesh, 504-point k-mesh for the density of states): 2.2 min on 16 vCPUs (Intel Xeon)."]}}